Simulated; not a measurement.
{"formula": "KNaS", "space_group": "Pnma", "property": "point defect", "of": {"defect": "interstitial Na"}, "method": {"name": "r²SCAN supercell at one k-point, searched from several starting structures in PBEsol, corrected for its size, and set against HSE06's band edges", "program": "VASP 6.6.1, with our DFT code for the band edges and the permittivity, and pydefect 0.10.1 for the correction"}, "notes": ["Charges from +1 to −1 were calculated, in a supercell of 48 atoms whose images lie 11.4 Å apart. There, at one mean-value k-point, away from Γ, VASP relaxed six defect structures with PBEsol, and then, with r²SCAN, the best at each charge that the defect held. A relaxation stops, often at its first step in the second functional, once it is predicted to gain under 4 meV more in the first or 8 meV in the second, and that gain is counted. One that runs out of steps may have up to 50 meV left. The size correction (after Kumagai and Oba) uses a static permittivity of 7.4 to 8.1 by axis.", "Aligned by the mean electrostatic potential, HSE06's valence-band top lies 0.43 eV below r²SCAN's, and its conduction-band bottom 0.04 eV below r²SCAN's, whose gap is 3.23 eV with the supercell's settings. Unless it is said below, a deep level stays put while those edges move, so its depth changes by that edge's shift.", "Only its likeliest places were calculated, so a lower one may have been missed. Only the nearest neighbours are listed, so longer bonds may be left out. HSE06 often makes so wide a gap too narrow, by a few tenths of an eV or, in the widest, by over 2 eV, so levels may lie further from one edge or both than is given, and one just inside the true gap may be missed. The edges' error also passes into the formation energies of charged states, and of those with a shallow or localised carrier.", "The remaining notes are on the crystal's structure and ground state.", "The gap in r²SCAN is typically 20 to 30% too narrow, by our tests."], "structure": {"cell": {"a": 7.783, "b": 4.632, "c": 8.297}, "sites": [["K", "4c", 0.0121, 0.25, 0.1845], ["Na", "4c", 0.146, 0.25, 0.5757], ["S", "4c", 0.282, 0.25, 0.8953]], "relaxed_in": "r²SCAN", "starting_structure": "a calculated one from the Materials Project"}, "values": {"host_band_gap_eV": 3.62, "stable_charges": [1, 0], "transition_levels": [{"charges": "+1/0", "above_valence_band_eV": 3.54, "below_conduction_band_eV": 0.07, "kind": "shallow donor"}], "formation_energy_with_fermi_level_at_valence_band_top_eV": {"+1": -1.45, "0": 2.1}, "formation_energy_with_fermi_level_in_mid_gap_eV": 0.36, "growth_for_these_energies": {"favours_the_defect": "most", "chemical_potentials_from_elements_at_0_K_eV": {"Na": 0.0}, "in_equilibrium_with": ["elemental Na"]}, "opposite_growth": {"chemical_potentials_from_elements_at_0_K_eV": {"Na": -1.66}, "in_equilibrium_with": ["solid K₂S₂ from the Materials Project"], "adds_to_formation_energy_eV": 1.66}}, "ground_state": {"method": "r²SCAN", "program": "our DFT code", "energy_above_hull_meV_per_atom": 0, "magnetic_order": "none"}, "notes_on_the_results": {"notes": ["The level (+1/0) is shallow: no deeper state of its electron was found by a search that began in PBEsol, and a hydrogen-like model with a calculated band mass of 0.32 free-electron masses binds it by roughly 0.073 eV.", "At a charge of +1, it has 1 Na at 2.53 Å, 4 S at 2.71 to 2.96 Å and 3 K at 2.78 to 2.92 Å.", "With the Fermi level less than 1.45 eV above the valence-band top its energy is below zero, so it would form until it had pushed the Fermi level back."], "on_the_method": {"known_error": "This sort of defect wasn't checked systematically, but donors' levels deeper than 0.1 eV were 0.4 eV from measured ones on average, and anion vacancies' 0.6 eV; formation energies were 0.5 eV off for Schottky and Frenkel pairs, nearly all in halides, and a like calculation of neutral oxygen vacancies was 0.8 eV off."}}, "run_times": {"this_property": ["Our DFT code, r²SCAN single point (12 atoms, 45 k-points): 6 s on 4 vCPUs (Intel Xeon Platinum 8488C).", "Our DFT code, HSE06 single point (12 atoms, 16 k-points): 25 s on 16 vCPUs (Intel Xeon).", "Our DFT code, r²SCAN single point with band energies (12 atoms, 72 k-points, bands at 4 k-points): 12 s on 4 vCPUs (Intel Xeon).", "Our DFT code, r²SCAN DFPT Γ-point phonons, permittivity and Born charges with their ground state (12 atoms, 45 k-points, further k-points of its own for the field's response): 42 s on 4 vCPUs (AMD EPYC 9R45).", "pydefect, finite-size charge corrections, 6 runs: 2 to 3 s each on 4 vCPUs (AMD EPYC), summing to 17 s.", "Its runs, timed or not, include those on the perfect crystal, and any on an element, but not those behind its hull of competing phases."]}}